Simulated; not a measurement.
{"formula": "FePt4", "space_group": "I4/m", "property": "orbital make-up of the electronic states", "method": {"name": "r²SCAN, with Löwdin's projections of the states", "program": "our DFT code", "known_error": "In our tests on 61 crystals, our DFT code and VASP agreed within 0.05 eV on a centre and 1 point on a share nine times in ten, but another choice of orbitals often changes a share by 10 to 60% of itself, and typically moves a centre by 0.1 eV, or by 0.3 for an early metal's d and 0.7 for a metal's p."}, "notes": ["Our DFT code projects the states on free atoms' orbitals, made orthogonal by Löwdin's method, and our own script averages over energy, so counts and shares are approximate.", "A shell's centre is the mean energy of the middle 80% of its filled states, over all its element's atoms, and its marks are the means around their 10% and 90% points. Its count includes its share of the bonds, so a formally empty shell has one too.", "Energies are from the Fermi level, and states are counted down to −12 eV. A shell may have gaps between its marks, so its centre is a mean and needn't be a level. Weight in a distant band can pull a mark far out, and the centre too.", "Densities of states are of both spins, and are converged to about 5%, except beside narrow peaks and in dips. Those at the Fermi level are averaged over about 0.1 eV, so beside a steep edge they take in its tail.", "The rest of the states lies in shells that aren't named, such as most elements' outer s, or in no orbital, as between the atoms. Most metals' empty p shells aren't projected on, so their neighbours' counts and shares take in part of that weight.", "These states are calculated without spin–orbit coupling, which would split Pt 5d.", "The remaining notes are on the crystal's structure and ground state.", "r²SCAN puts the magnetic metals Cr, Fe and Co too low in energy beside many of their compounds, so one that has been made can seem unstable, most of all where that element is among its competing phases.", "r²SCAN can give a metal moments that are too large, or that the real one lacks, and can choose the wrong order."], "values": {"filled_shells": {"Fe 3d": {"electrons_per_atom": 6.4, "centre_eV": -3.75, "lower_mark_eV": -5.8, "upper_mark_eV": -1.0}, "Pt 5d": {"electrons_per_atom": 9.0, "centre_eV": -3.53, "lower_mark_eV": -6.2, "upper_mark_eV": -0.9}}, "states_at_the_fermi_level_per_eV_per_atom": 0.99, "mean_states_per_eV_per_atom_in_ranges_from_the_fermi_level": {"−1.5 to 0 eV": 1.07, "−0.3 to 0 eV": 1.1, "0 to 0.3 eV": 0.89, "0 to 1.5 eV": 0.81}, "shares_at_the_fermi_level_percent": {"Pt 5d": 69, "Fe 3d": 21, "the rest": 10}, "states_at_the_fermi_level_per_eV_per_atom_of_its_element": {"Fe 3d": 1.05, "Pt 5d": 0.86}}, "structure": {"cell": {"a": 6.153, "c": 3.921}, "sites": [["Fe", "2a", 0, 0, 0], ["Pt", "8h", 0.2019, 0.3957, 0]], "relaxed_in": "r²SCAN", "starting_structure": "a calculated one from the Alexandria database"}, "ground_state": {"method": "r²SCAN", "program": "our DFT code", "energy_above_hull_meV_per_atom": 65, "magnetic_order": "ferromagnetic"}, "notes_on_the_results": {"notes": ["Within 1.5 eV of the Fermi level the density of states, per eV and atom and averaged over about 0.1 eV, is highest (1.65) at the lower end of that range. Within 1.5 eV of the Fermi level it is lowest (0.37) at +0.75 eV."]}, "run_times": {"this_property": ["Our DFT code, r²SCAN single point with density of states (5 atoms, 11×11×11 k-mesh, 20×20×20 k-mesh for the density of states, spin-polarised): 46 s on 16 vCPUs (AMD EPYC)."]}}